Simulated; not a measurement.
{"formula": "Sm2Mo2O7", "space_group": "I4_1/a", "property": "magnetic ordering temperature, exchange couplings and magnons", "method": {"name": "r²SCAN+U (U = 2.7 eV on Mo) fit to collinear orders' energies, with a classical Monte Carlo", "program": "Our DFT code and UppASD 6.0.2", "known_error": "On oxides and fluorides with a U it was mostly too low, and came within a quarter of the measured ordering temperature for 7 of 9 in our first test but only 1 of 11 in a second, where it gave 0.1 to 2 times the measured one, and it was far too high for a ferromagnetic iodide."}, "notes": ["The couplings are from the energies of collinear orders, with the relaxed crystal held. 14 runs were made, in cells of up to 44 atoms. The k-meshes have 32 to 64 points.", "The Curie–Weiss temperature is much rougher than an ordering temperature, and can have the wrong sign where couplings compete.", "A coupling's neighbours are the number of such pairs that an atom of its first site has, on average.", "With the same couplings, quantum spins S would have mean-field and Curie–Weiss temperatures (S + 1)/S times as large as these classical ones.", "With a U the couplings and magnons may still be too strong. Classical spins order too low, which can hide that in the temperature.", "The remaining notes are on the crystal's structure and ground state.", "Sm is calculated as trivalent, with its 4f electrons held in the core, so their moment and levels are left out. Its PAW file is pslibrary's, regenerated with an added f projector that was set by agreement with VASP.", "Sm's empty 4f level may really lie below the conduction band, and narrow the gap.", "The gap in r²SCAN+U may be too narrow, but a U on Mo or W can also open a gap in a crystal that is really a metal.", "r²SCAN+U can choose the wrong magnetic order, or give one to a crystal that really has none.", "With a U, an order of the d orbitals can distort a crystal far more than it really does."], "values": {"curie_temperature_without_4f_moments_K": 154, "mean_field_temperature_without_4f_moments_K": 234, "curie_weiss_temperature_without_4f_moments_K": 234, "model_keeps_the_order": true, "magnon_bandwidth_meV": 87, "spin_wave_stiffness_meV_Å2": 137, "exchange_stiffness_pJ_per_m": 1.6, "mean_spins_with_what_they_induce_μB": {"Mo": 2.0}, "chief_couplings": [{"pair": "Mo–Mo", "distance_Å": 3.69, "neighbours": 4, "J_meV": 11.0}, {"pair": "Mo–Mo", "distance_Å": 3.69, "neighbours": 2, "J_meV": 8.2}, {"pair": "Mo–Mo", "distance_Å": 6.39, "neighbours": 4, "J_meV": 0.2}, {"pair": "Mo–Mo", "distance_Å": 6.39, "neighbours": 4, "J_meV": -0.15}]}, "structure": {"origin_choice": 2, "cell": {"a": 7.381, "c": 10.414}, "sites": [["Sm", "8c", 0, 0, 0], ["Mo", "8d", 0, 0, 0.5], ["O", "4a", 0, 0.25, 0.125], ["O", "8e", 0, 0.25, 0.4164], ["O", "16f", 0.2081, 0.0383, 0.6322]], "relaxed_in": "r²SCAN+U (U = 2.7 eV on Mo)", "starting_structure": "a calculated one from the Materials Project"}, "measured": ["The measured magnetic order of its Mo atoms is ferromagnetic (quoted by Gardner et al., arXiv:0906.3661, 2009).", "A real order can be non-collinear, or repeat over a longer distance than any of the few arrangements that are calculated."], "ground_state": {"method": "r²SCAN+U", "program": "our DFT code", "energy_above_hull_meV_per_atom": 0, "magnetic_order_without_4f_moments": "ferromagnetic"}, "notes_on_the_results": {"notes": ["They are fitted to E = −Σ J e·e over pairs of unit vectors, so a positive J favours parallel spins. There are 7 couplings, out to 7.4 Å, which take in those of longer bonds. Of the couplings, 3 are too small to tell from none, and taken as none. The fit misses the energies by 0.21 meV per spin, where those energies span 43 meV per spin. The 4f spins of Sm are left out, since those electrons are held in the core. So these results are for the other spins alone. In the real crystal the 4f spins couple to those, which can change the order, its temperature and its magnons, most where the other spins' own couplings are weak.", "All of one atom's couplings add up to: Mo +60.5 meV.", "In the model this order is stable against every small turn, so no spiral, canting or other order lies lower.", "The magnons are from linear spin-wave theory without anisotropy. Their stiffness is the geometric mean of three principal values that run from 130 to 160 meV Å².", "The remaining notes are on the crystal's structure and ground state.", "The crystal's relaxation began in space group Fd-3m with 22 atoms in the primitive cell, and didn't keep that symmetry.", "The gap depends on the magnetic order: on the k-points of the final runs in r²SCAN+U, an order with opposed spins at +13.8 meV per Mo has a gap about 0.3 eV wider than the given order's."]}, "run_times": {"this_property": ["Our DFT code, r²SCAN+U single point, 13 runs (spin-polarised): from 17 s (22 atoms, 4×4×4 k-mesh) to 89 s (44 atoms, 32 k-points) on 16 vCPUs (AMD EPYC), summing to 11 min.", "Our DFT code, r²SCAN+U single point (22 atoms, 4×4×4 k-mesh, spin-polarised): 20 s on 4 vCPUs (AMD EPYC).", "UppASD, classical Heisenberg Monte Carlo temperature scan with the model's ground state and spin waves (4 spins and 28 couplings per cell, supercells of some thousands of spins): 19 s on 16 vCPUs (Intel Xeon).", "Together these used 3.0 vCPU-hours."]}}